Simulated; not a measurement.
{"formula": "Cs2CdI3Br", "space_group": "Immm", "property": "band gap", "method": {"name": "HSE06, without phonons or spin–orbit coupling, but for the values that name the coupling", "program": "dft", "known_error": "In our tests on 31 oxides and halides of Zn, Cd, Ga, In, Ge, Sn or Sb, HSE06's gap was nearly always narrower than the measured one, by 0.55 eV on average."}, "notes": ["The change that spin–orbit coupling makes to the gap is from HSE06 made self-consistent with it.", "Coordinates of k are in the reciprocal axes of the conventional cell."], "values": {"band_gap_eV": 2.7, "gap_type": "indirect", "valence_top_at": "zone-boundary point k = (0.5, 0.5, 0)", "conduction_bottom_at": "Γ", "least_direct_gap_eV": 2.95, "least_direct_gap_at": "Γ", "band_gap_with_spin_orbit_eV": 2.49, "least_direct_gap_with_spin_orbit_eV": 2.64}, "structure": {"cell": {"a": 5.614, "b": 5.864, "c": 18.705}, "sites": [["Cs", "4i", 0, 0, 0.3622], ["Cd", "2a", 0, 0, 0], ["I", "2d", 0.5, 0, 0.5], ["I", "4i", 0, 0, 0.1586], ["Br", "2b", 0, 0.5, 0.5]], "relaxed_in": "r²SCAN+rVV10", "starting_structure": "a calculated one from the Alexandria database"}, "ground_state": {"method": "r²SCAN+rVV10", "program": "dft", "energy_above_hull_meV_per_atom": 21, "band_gap_eV": 2.25, "band_gap_with_spin_orbit_eV": 2.04, "magnetic_order": "none"}, "run_times": {"this_property": ["HSE06 single point with band energies, 2 runs (7 atoms): 16 s (15 k-points, bands at 1 k-point) and 19 s (32 k-points, bands at 4 k-points) on 16 vCPUs (Intel Xeon).", "HSE06+SOC single point with band energies (7 atoms, 15 k-points, bands at 1 k-point): 20 s on 16 vCPUs (AMD EPYC).", "Together these used 15 vCPU-minutes."]}}